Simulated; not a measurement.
{"material": "Al0.75Sc0.25N with Ga on 8.33% of the cation sites, as a (0001) film at -1% biaxial strain", "wanted": "its permittivity, stiffness and piezoelectric constants", "series": ["Al0.75Sc0.25N with 4 X on cation sites, in a cell of 48 formula units, as a film at -1% strain: the element X changes", "Al0.75Sc0.25N with 4 Ga on cation sites, in a cell of 48 formula units, as a film: the strain changes", "Al0.75Sc0.25N with n Ga on cation sites, in a cell of 48 formula units, as a film at -1% strain: the number n changes"], "method": "Plane-wave PAW DFT in our DFT code, at 0 K, in a neutral periodic cell of 48 formula units, Al32Sc12Ga4N48, with a smooth cutoff centred at 570 eV (510 in HSE06). Structures were searched with the learned potential PET-MAD, and relaxed on the forces of r²SCAN+rVV10. The cations are in one fixed quasi-random arrangement. The film is a bulk cell with no surfaces, whose plane is held at this strain from the same composition's stress-free wurtzite phase (positive is tensile). Its height is free. Values in r²SCAN, PBEsol and LDA are each relaxed again in that functional, on its own lattice. Gaps are between the last filled and the first empty level on four k-points that include Γ, after a search for lower electronic states, and HSE06's are on the r²SCAN+rVV10 structures. Optical permittivities and Born charges are by perturbation theory, on k-points that our DFT code refines. The ions' harmonic response, the stiffness and the Berry phases are by finite differences on the k-point (¼, ¼, ¼).", "definitions": "Permittivities are relative and at fixed strain, stiffnesses are at fixed field, and piezoelectric constants are the proper ones. All are those of one domain, with no part from moving walls, hopping defects or a change of phase. Axis 3 is c, from a cation to the anion that it bonds along c, and the tensors are averaged about it. d33f = e33/C33 and e31f = e31 − e33·C13/C33 are a clamped film's, kt² = e33²/(e33² + ε₀·ε33·C33), and the sound speed is the longitudinal one at open circuit. Stiffnesses are the slopes of the stress in the strained state, and C13 is that of σ3. The effective polar frequency is that at which one vibration with all the Born charges' strength would give the ions' part of the permittivity. The shifts are means along axis 3, for a field or a strain along it, and linearity is tested only there. Coordinations are Hoppe's effective ones.", "known_errors": ["Mean errors of r²SCAN+rVV10 against measurements at room temperature, with marks that were set beforehand: undoped wurtzites' stiffness, 5% on 15 values (mark 10%); undoped wurtzites' piezoelectric constants, 17% on 6 values (mark 20%); undoped wurtzites' static permittivity, 8% on 5 values (mark 15%); AlScN's stiffness, 5% on 14 values (mark 10%) and 8% on 6 changes with doping (mark 50%); AlScN's piezoelectric constants e, 10% on 11 values (mark 20%) and 22% on 2 changes with doping (mark 50%); AlScN's piezoelectric constants d, 13% on 7 values (mark 30%); d33 in wurtzite alloys other than AlScN, 57% on 4 values (mark 30%), which misses; their gain in d33, 37% on 6 changes with doping (mark 50%); AlN alloys' coupling, 36% on 7 values (mark 30%) and 65% on 2 changes with doping (mark 50%), which misses; AlN alloys' sound speed, 6% on 5 values (mark 7%) and 20% on 3 changes with doping (mark 50%); AlN alloys' static permittivity, 19% on 8 values (mark 20%); wurtzites' optical permittivity, 12% on 11 values (mark 10%) and 37% on 5 changes with doping (mark 50%), which misses.", "For AlN and its alloys alone, the sizes were off by these amounts: static permittivity −35 to +15% (9 values); constants e −13 to +24% (14 values); constants d −22 to +28% (9 values); coupling −4 to +94% (7 values); stiffness −16 to +14% (19 values); optical permittivity −6 to −3% (3 values).", "Most alloys' measured values are films' or resonators', and laboratories differ by up to about half, so that error may not all be the method's. Strained films, GaN's piezoelectric constants and hosts other than AlN, GaN and ZnO weren't checked against measurements.", "Against denser k-meshes, in three alloys, the semilocal permittivities, stiffnesses and e33 moved by 0.2% at most, and the shears' e by under 2%.", "In 8 polar cells VASP, along our DFT code's patterns of shifts, differed on average by 12.6% in the ions' part of ε33, 1.2% in e33 and 0.3% in C33.", "In 12 nitride alloys, the standard deviation between two or three quasi-random arrangements was 0 to 8% in e33, 1 to 12% in d33f and 0 to 5% in ε33."], "phases": {"wurtzite": {"static_permittivity_33": {"r²SCAN+rVV10": 11.44, "r²SCAN": 11.47, "PBEsol": 12.16, "LDA": 11.91}, "static_permittivity_11": {"r²SCAN+rVV10": 9.07, "r²SCAN": 9.1, "PBEsol": 9.63, "LDA": 9.43}, "optical_permittivity_33": {"r²SCAN+rVV10": 5.07, "r²SCAN": 5.06, "PBEsol": 5.54, "LDA": 5.47}, "optical_permittivity_11": {"r²SCAN+rVV10": 4.87, "r²SCAN": 4.85, "PBEsol": 5.28, "LDA": 5.22}, "e33_C_per_m2": {"r²SCAN+rVV10": 1.83, "r²SCAN": 1.76, "PBEsol": 1.89, "LDA": 2.0}, "e31_C_per_m2": {"r²SCAN+rVV10": -0.73, "r²SCAN": -0.7, "PBEsol": -0.74, "LDA": -0.77}, "e15_C_per_m2": {"r²SCAN+rVV10": -0.35, "r²SCAN": -0.33, "PBEsol": -0.36, "LDA": -0.37}, "d33f_pm_per_V": {"r²SCAN+rVV10": 6.52, "r²SCAN": 6.24, "PBEsol": 7.32, "LDA": 7.49}, "e31f_C_per_m2": {"r²SCAN+rVV10": -1.58, "r²SCAN": -1.5, "PBEsol": -1.68, "LDA": -1.8}, "thickness_coupling_kt2_percent": {"r²SCAN+rVV10": 10.5, "r²SCAN": 9.7, "PBEsol": 11.4, "LDA": 12.4}, "C33_GPa": {"r²SCAN+rVV10": 281, "r²SCAN": 282, "PBEsol": 259, "LDA": 267}, "C11_GPa": {"r²SCAN+rVV10": 340, "r²SCAN": 339, "PBEsol": 319, "LDA": 334}, "C12_GPa": {"r²SCAN+rVV10": 157, "r²SCAN": 154, "PBEsol": 153, "LDA": 162}, "C13_GPa": {"r²SCAN+rVV10": 131, "r²SCAN": 128, "PBEsol": 128, "LDA": 137}, "C44_GPa": {"r²SCAN+rVV10": 96, "r²SCAN": 97, "PBEsol": 89, "LDA": 93}, "sound_speed_along_c_km_per_s": {"r²SCAN+rVV10": 9.29, "r²SCAN": 9.29, "PBEsol": 8.97, "LDA": 9.06}, "gap_eV": {"r²SCAN+rVV10": 4.09, "r²SCAN": 4.11, "PBEsol": 3.65, "LDA": 3.63, "HSE06": 4.97}, "lattice_constants_A": {"r²SCAN+rVV10": [3.191, 5.075], "r²SCAN": [3.195, 5.086], "PBEsol": [3.197, 5.074], "LDA": [3.172, 5.027]}, "what_explains_them_in_r²SCAN+rVV10": {"c_over_a": 1.59, "mean_u": 0.3851, "least_and_most_buckling_of_a_column_A": [0.39, 0.66], "volume_per_cation_site_A3": 22.38, "density_g_per_cm3": 3.639, "by_element": {"Al": {"coordination": 4.0, "bond_A": 1.894, "bader_charge_e": 2.5, "born_charge_11_33_e": [2.61, 2.72], "shift_against_N_pm_per_MV_per_cm": 0.23, "shift_against_N_pm_per_percent_of_strain": 0.81}, "Ga": {"coordination": 4.0, "bond_A": 1.949, "bader_charge_e": 1.64, "born_charge_11_33_e": [2.63, 2.74], "shift_against_N_pm_per_MV_per_cm": 0.27, "shift_against_N_pm_per_percent_of_strain": 0.88}, "Sc": {"coordination": 4.0, "bond_A": 2.063, "bader_charge_e": 1.88, "born_charge_11_33_e": [3.01, 3.21], "shift_against_N_pm_per_MV_per_cm": 0.38, "shift_against_N_pm_per_percent_of_strain": 2.23}, "N": {"coordination": 3.8, "bond_A": 1.926, "bader_charge_e": -2.27, "born_charge_11_33_e": [-2.71, -2.84]}}, "mean_stress_in_the_plane_GPa": -3.6, "effective_polar_frequency_11_33_per_cm": [628, 535], "ions'_part_of_the_permittivity_33": {"linear": 6.36, "between fields of ±1 MV/cm": 6.35}, "with_the_ions_clamped": {"e33_C_per_m2": -0.61, "C33_GPa": 406}, "ions'_part_of_e33_C_per_m2": {"linear": 2.44, "between strains of ±0.5%": 2.45}}}}, "changes": {"from": "Al0.75Sc0.25N with Ga on 8.33% of the cation sites, as a (0001) film at 0% biaxial strain", "the wurtzite phase's static permittivity along c": {"r²SCAN+rVV10": -0.53, "r²SCAN": -0.52, "PBEsol": -0.6, "LDA": -0.6, "methods_agree_on_the_sign": "yes"}, "the wurtzite phase's e33, in C/m²": {"r²SCAN+rVV10": -0.29, "r²SCAN": -0.29, "PBEsol": -0.32, "LDA": -0.34, "methods_agree_on_the_sign": "yes"}, "the wurtzite phase's d33 with its plane clamped, in pm/V": {"r²SCAN+rVV10": -1.8, "r²SCAN": -1.73, "PBEsol": -2.19, "LDA": -2.27, "methods_agree_on_the_sign": "yes"}, "the wurtzite phase's thickness coupling kt², in %": {"r²SCAN+rVV10": -3.8, "r²SCAN": -3.6, "PBEsol": -4.3, "LDA": -4.7, "methods_agree_on_the_sign": "yes"}, "the wurtzite phase's C33, in GPa": {"r²SCAN+rVV10": 26, "r²SCAN": 25, "PBEsol": 27, "LDA": 28, "methods_agree_on_the_sign": "yes"}}, "r²SCAN+rVV10_structure_of_the_wurtzite_phase": {"cell_A": [[9.574, 0.0, 0.0], [0.0, 11.055, 0.0], [0.0, 0.0, 10.15]], "fractional_positions": {"Al": "0.9992 0.0038 0.9993; 0.1609 0.2510 0.0034; 0.9985 0.1632 0.2505; 0.1622 0.4120 0.2485; 0.9934 0.0014 0.5017; 0.1539 0.2528 0.4988; 0.9947 0.1668 0.7512; 0.9998 0.4991 0.9989; 0.1572 0.9209 0.2577; 0.9948 0.4984 0.5029; 0.1570 0.7532 0.5058; 0.9911 0.6658 0.7475; 0.1589 0.9192 0.7465; 0.3296 0.1730 0.2611; 0.5026 0.4095 0.2579; 0.5087 0.2485 0.4979; 0.3321 0.4964 0.0090; 0.5021 0.7494 0.9969; 0.5065 0.9214 0.2575; 0.5096 0.7516 0.5052; 0.5047 0.9140 0.7451; 0.8366 0.2466 0.9998; 0.6696 0.1613 0.2579; 0.6743 0.9978 0.5028; 0.8342 0.2487 0.5025; 0.6744 0.1631 0.7456; 0.8372 0.7496 0.9967; 0.8378 0.9201 0.2526; 0.6755 0.5019 0.5042; 0.8339 0.7513 0.5035; 0.6759 0.6720 0.7512; 0.8393 0.9159 0.7479", "Ga": "0.1587 0.4151 0.7543; 0.0010 0.6701 0.2545; 0.8369 0.4150 0.7523; 0.6674 0.5031 0.9988", "Sc": "0.1555 0.7505 0.9929; 0.3303 0.9990 0.0075; 0.5038 0.2524 0.0045; 0.3327 0.9962 0.4843; 0.3285 0.1644 0.7385; 0.5061 0.4166 0.7428; 0.3328 0.6722 0.2454; 0.3283 0.4965 0.4870; 0.3333 0.6693 0.7443; 0.6731 0.9953 0.9942; 0.8360 0.4126 0.2457; 0.6692 0.6721 0.2453", "N": "0.9999 0.0028 0.1890; 0.1622 0.2473 0.1928; 0.9957 0.1638 0.4386; 0.1449 0.4111 0.4331; 0.9974 0.0047 0.6888; 0.1466 0.2527 0.6844; 0.9995 0.1682 0.9404; 0.1652 0.4163 0.9489; 0.0128 0.5062 0.1839; 0.1588 0.7635 0.1952; 0.9969 0.6640 0.4480; 0.1455 0.9121 0.4420; 0.9987 0.5038 0.6895; 0.1481 0.7559 0.6950; 0.9833 0.6549 0.9323; 0.1554 0.9263 0.9320; 0.3315 0.0035 0.2241; 0.5020 0.2439 0.2110; 0.3295 0.1846 0.4500; 0.5184 0.4128 0.4461; 0.3325 0.9828 0.6909; 0.5150 0.2397 0.6838; 0.3225 0.1737 0.9440; 0.4960 0.4269 0.9452; 0.3339 0.4841 0.2023; 0.5007 0.7685 0.1814; 0.3328 0.6841 0.4563; 0.5199 0.9107 0.4420; 0.3225 0.4934 0.6871; 0.5176 0.7529 0.6899; 0.3403 0.6594 0.9564; 0.4980 0.9067 0.9301; 0.6696 0.0001 0.2008; 0.8323 0.2344 0.1870; 0.6722 0.1623 0.4449; 0.8335 0.4140 0.4509; 0.6725 0.9977 0.6937; 0.8343 0.2470 0.6894; 0.6794 0.1707 0.9306; 0.8372 0.4121 0.9497; 0.6544 0.4945 0.1900; 0.8450 0.7612 0.1833; 0.6709 0.6658 0.4494; 0.8351 0.9150 0.4418; 0.6813 0.5117 0.6907; 0.8351 0.7540 0.6899; 0.6698 0.6725 0.9425; 0.8505 0.9094 0.9341"}}, "run_times": ["one phase's search with PET-MAD, and its r²SCAN+rVV10 relaxations in our DFT code, 2 runs (96 atoms): 196 to 245 s each on 8 vCPUs (AMD EPYC).", "one phase's r²SCAN+rVV10 relaxations in our DFT code as a clamped film, with starts and steps from PET-MAD (96 atoms): 83 s on 8 vCPUs (AMD EPYC).", "r²SCAN+rVV10 relaxations and responses to fields and strains, for 1 phase, in our DFT code (96 atoms): 693 s on 16 vCPUs (Intel Xeon).", "the phases relaxed again in r²SCAN, in our DFT code, with steps from PET-MAD (96 atoms): 152 s on 8 vCPUs (Intel Xeon).", "r²SCAN relaxations and responses to fields and strains, for 1 phase, in our DFT code (96 atoms): 603 s on 16 vCPUs (Intel Xeon 6975P-C).", "the phases relaxed again in PBEsol, in our DFT code, with steps from PET-MAD (96 atoms): 59 s on 8 vCPUs (AMD EPYC).", "PBEsol relaxations and responses to fields and strains, for 1 phase, in our DFT code (96 atoms): 267 s on 16 vCPUs (AMD EPYC).", "the phases relaxed again in LDA, in our DFT code, with steps from PET-MAD (96 atoms): 73 s on 8 vCPUs (Intel Xeon).", "LDA relaxations and responses to fields and strains, for 1 phase, in our DFT code (96 atoms): 307 s on 16 vCPUs (Intel Xeon).", "HSE06 single points in our DFT code, with a search for lower electronic states (96 atoms): 163 s on 16 vCPUs (Intel Xeon)."]}